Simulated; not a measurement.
{"formula": "MgCrB4", "space_group": "I-4m2", "property": "relaxed structure and formation energy", "method": {"name": "r²SCAN", "program": "dft", "known_error": "On magnetic metals in our tests, it missed measured formation enthalpies by 0.08 eV per atom and volumes by 2% on average. Its competing phases and elements may have used any of our builds. Put on one zero, their energies agreed within 0.13 meV per atom in nine of ten, but about one magnetic run in fifty ended in another state."}, "notes": ["A learned potential took the relaxation's first steps, and DFT finished it. No distortion of lower symmetry was looked for, except any that an order of spins or orbitals brings, so the crystal may be unstable against one.", "The hull is built from a list of measured and predicted phases of these elements, in the same method. Most of those were relaxed by a learned potential and then loosely by DFT, which in a few left the potential's cell as it was.", "In our tests the cohesive energies of 22 transition metals missed by 0.4 eV per atom on average, and a compound carries its elements' errors in proportion.", "The states at the Fermi level are averaged over about 0.1 eV.", "A label such as B1 counts that element's sites, in the structure's order.", "r²SCAN puts the magnetic metals Cr, Fe and Co too low in energy beside many of their compounds, so one that has been made can seem unstable, most of all where that element is among its competing phases. In our tests, the formation energies of CoSb, Co₂P, Zr₂Co, HfCo₂, FeGe, FeSi and Cr₃Si lay about 0.1 to 0.2 eV per atom above measured ones, but those of Pt's alloys with Cr or Fe (CrPt₃, FePt, FePt₃ and Fe₃Pt) lay about as far below.", "r²SCAN can give a metal moments that are too large, or that the real one lacks, and can choose the wrong order."], "caution": "Some of these results are doubtful; see the notes after them.", "structure": {"cell": {"a": 3.076, "c": 10.462}, "sites": [["Mg", "2a", 0, 0, 0], ["Cr", "2c", 0, 0.5, 0.25], ["B", "4e", 0, 0, 0.411], ["B", "4f", 0, 0.5, 0.6691]], "relaxed_in": "r²SCAN", "before_relaxation": {"source": "a calculated one from the Alexandria database", "space_group": "I-4m2", "cell": {"a": 3.059, "c": 10.482}, "sites": [["Mg", "2a", 0, 0, 0], ["Cr", "2c", 0, 0.5, 0.25], ["B", "4e", 0, 0, 0.4107], ["B", "4f", 0, 0.5, 0.6682]]}}, "values": {"formation_energy_eV_per_atom": -0.233, "energy_above_hull_meV_per_atom": 56, "cohesive_energy_eV_per_atom": 5.23, "band_gap_eV": 0.0, "states_at_fermi_level_per_eV_per_atom": 0.21, "unenhanced_sommerfeld_coefficient_mJ_per_K2_per_mol_of_atoms": 0.5, "density_g_per_cm3": 4.01, "volume_Å3_per_atom": 8.25, "magnetic_order": "antiferromagnetic", "kind_of_order_is_decided_in_this_method": true, "net_moment_μB_per_formula_unit": 0.0, "dimensions_of_bonding": 3, "is_polar": false, "nearest_neighbours_Å": {"B–B": 1.69, "Cr–B": 2.28, "Mg–B": 2.34}, "neighbours": {"Mg": "12 B (4 at 2.34 and 8 at 2.37 Å)", "Cr": "12 B (4 at 2.28 and 8 at 2.33 Å)", "B1": "3 B (2 at 1.75 and 1 at 1.86 Å), 2 Cr at 2.28 Å and 4 Mg at 2.37 Å", "B2": "3 B (1 at 1.69 and 2 at 1.75 Å), 4 Cr at 2.33 Å and 2 Mg at 2.34 Å"}, "shortest_distances_of_other_pairs_Å": {"Mg–Cr": 3.03, "Mg–Mg": 3.08, "Cr–Cr": 3.08}, "lowest_mixture_of_other_formulas": [{"formula": "CrB2", "space_group": "P6/mmm", "share_of_atoms": 0.5, "formation_energy_eV_per_atom": -0.351, "structure_is_from": "the Materials Project"}, {"formula": "MgB2", "space_group": "P6/mmm", "share_of_atoms": 0.5, "formation_energy_eV_per_atom": -0.182, "structure_is_from": "the Materials Project"}], "energy_above_that_mixture_meV_per_atom": 33}, "notes_on_the_results": {"notes": ["The formation energy is relative to hcp Mg, antiferromagnetic bcc Cr and α-rhombohedral B.", "The crystal lies 56 meV per atom above another structure of this formula, one from OQMD in space group Pbam. That structure has a formation energy of −0.288 eV per atom and 9.0 Å³ per atom, and is listed with 24 atoms in its primitive cell. On its own mesh of k-points, that structure's gap is 0.1 eV in r²SCAN (a full calculation may find another magnetic order, and a gap that differs by about 1 eV).", "In its magnetic order, a distortion strains the crystal by up to 0.7%, which is averaged out in the structure that is given.", "Its electrons could fill whole bands, but these overlap the next by at least 1.03 eV."]}, "run_times": {"relaxation_and_ground_state": ["The learned potential PET-OMat, first guess at the structure, which DFT may not use (6 atoms): 9 s on 4 vCPUs (AMD EPYC).", "r²SCAN single point, 14 runs: from 6 s (6 atoms, 243 k-points, spin-polarised) to 24 s (12 atoms, 400 k-points, light settings) on 4 vCPUs (Intel Xeon), summing to 3.7 min.", "r²SCAN single point, 8 runs (spin-polarised): from 7 s (24 atoms, 256 k-points, light settings) to 52 s (24 atoms, 576 k-points) on 16 vCPUs, summing to 3.1 min.", "r²SCAN relaxation, 7 runs (spin-polarised): from 8 s (6 atoms, 800 k-points, 6 steps) to 52 s (12 atoms, 972 k-points, 4 steps) on 16 vCPUs, summing to 2.6 min.", "r²SCAN single point with band energies (12 atoms, 1,152 k-points, bands at 614 k-points, spin-polarised): 47 s on 16 vCPUs (Intel Xeon).", "Together these used 2.0 vCPU-hours."]}}